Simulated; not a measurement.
{"formula": "YMgNi17", "space_group": "R3m", "property": "electric field gradients and quadrupole couplings", "method": {"name": "r²SCAN", "program": "our DFT code", "known_error": "In our tests on 74 crystals, none a known magnet or with a U, 83 quadrupole couplings lay typically 10% from the measured ones, but small ones can be far off, and in four salts with nearly degenerate d orbitals Fe's Mössbauer splittings were mostly 1.6 to 3 times too large."}, "notes": ["The gradients are for atoms at rest. Vzz is the tensor's principal value of largest size. A coupling is the size of eQVzz/h, for the isotope's tabulated quadrupole moment Q (Stone, IAEA, INDC(NDS)-0833, 2021). A site's number counts its element's sites in the structure's order.", "The gradients are those of the magnetic state, whose order, uneven filling of the orbitals or slight distortion can give a site a gradient or an asymmetry that the structure's symmetry forbids. Where it makes a site's atoms differ, the largest is given. An NQR line leaves out the hyperfine field of that order, which would split it.", "The remaining notes are on the crystal's structure and ground state.", "r²SCAN can give a metal moments that are too large, or that the real one lacks, and can choose the wrong order."], "caution": "Some of these results are doubtful; see the notes after them.", "structure": {"cell": {"a": 8.155, "c": 11.889}, "sites": [["Y", "3a", 0, 0, 0.0004], ["Mg", "3a", 0, 0, 0.3182], ["Ni", "3a", 0, 0, 0.5581], ["Ni", "3a", 0, 0, 0.756], ["Ni", "9b", 0.168, 0.832, 0.4925], ["Ni", "9b", 0.1691, 0.8309, 0.1453], ["Ni", "9b", 0.1693, 0.8307, 0.839], ["Ni", "18c", 0.04, 0.3717, 0.3255]], "relaxed_in": "r²SCAN", "starting_structure": "a calculated one from the Alexandria database"}, "values": {"sites": {"Y": {"Vzz_1e21_V_per_m2": 3.23, "asymmetry": 0.0}, "Mg": {"Vzz_1e21_V_per_m2": 0.5, "asymmetry": 0.0, "Vzz_axis": "along c (towards a neighbouring Ni)", "isotope": "25Mg", "quadrupole_coupling_size_MHz": 2.4, "highest_NQR_line_MHz": 0.719}, "Ni1": {"Vzz_1e21_V_per_m2": 0.55, "asymmetry": 0.0, "isotope": "61Ni", "quadrupole_coupling_size_MHz": 2.16, "highest_NQR_line_MHz": 1.08}, "Ni2": {"Vzz_1e21_V_per_m2": 0.44, "asymmetry": 0.0, "isotope": "61Ni", "quadrupole_coupling_size_MHz": 1.72, "highest_NQR_line_MHz": 0.86}, "Ni3": {"Vzz_1e21_V_per_m2": 0.53, "asymmetry": 0.81, "isotope": "61Ni", "quadrupole_coupling_size_MHz": 2.09, "highest_NQR_line_MHz": 1.15}, "Ni4": {"Vzz_1e21_V_per_m2": 1.54, "asymmetry": 0.5, "isotope": "61Ni", "quadrupole_coupling_size_MHz": 6.04, "highest_NQR_line_MHz": 3.14}, "Ni5": {"Vzz_1e21_V_per_m2": 1.75, "asymmetry": 0.59, "isotope": "61Ni", "quadrupole_coupling_size_MHz": 6.84, "highest_NQR_line_MHz": 3.61}, "Ni6": {"Vzz_1e21_V_per_m2": -2.16, "asymmetry": 0.17, "isotope": "61Ni", "quadrupole_coupling_size_MHz": 8.47, "highest_NQR_line_MHz": 4.26}}}, "ground_state": {"method": "r²SCAN", "program": "our DFT code", "energy_above_hull_meV_per_atom": 56, "magnetic_order": "ferromagnetic"}, "notes_on_the_results": {"notes": ["The gradient at Ni1, Ni2, Ni3, Ni4, Ni5 and Ni6 is less sure than the known error says. In our repeats of gradients over 0.3 × 10²¹ V/m² that passed our other checks, our DFT code's and VASP's sizes differed by over a quarter at 17 of 48 sites of Ni and 12 of 44 of Ir, against 4% of all others.", "At Y, Ni1, Ni2, Ni3, Ni4, Ni5 and Ni6, a coarser mesh of k-points may change the gradient by up to a quarter, or by 0.04 × 10²¹ V/m² where it is small.", "Where the asymmetry is near 1, Vzz's sign and axis say little."]}, "run_times": {"this_property": ["Our DFT code, r²SCAN single point with electric field gradients, 2 runs (19 atoms, spin-polarised): 2.1 min (832 k-points) and 3.1 min (500 k-points) on 16 vCPUs."]}}